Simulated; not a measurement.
{"formula": "SrRh2Zn2B", "space_group": "P4/mmm", "property": "plasma frequency and Fermi velocity", "method": {"name": "r²SCAN", "program": "The DFT code and BoltzTraP2 26.3.1", "known_error": "In our tests on 28 metals, its plasma frequencies missed the measured ones by 13% in the median and were mostly too high, most of all in the magnets Fe and FeSn, at 1.7 and 2.6 times the measured."}, "notes": ["BoltzTraP2 interpolated the bands from 189 irreducible k-points. The sums over the Fermi surface are at 300 K, without spin–orbit coupling. The plasma frequency is Drude's, unscreened. All electrons are taken to have one mean free path λ, which isn't calculated. Correlations that make electrons heavier are left out."], "values": {"plasma_frequency_eV": 3.92, "rms_fermi_velocity_1e5_m_per_s": 4.44, "resistivity_times_mean_free_path_1e-16_ohm_m2": 16.4, "lowest_plasma_frequency_eV": 3.84, "highest_plasma_frequency_eV": 4.07, "resistivity_times_mean_free_path_along_best_axis_1e-16_ohm_m2": 16.3, "resistivity_times_mean_free_path_along_worst_axis_1e-16_ohm_m2": 16.7}, "structure": {"cell": {"a": 4.142, "c": 5.789}, "sites": [["Sr", "1a", 0, 0, 0], ["Rh", "2e", 0, 0.5, 0.5], ["Zn", "2h", 0.5, 0.5, 0.2299], ["B", "1b", 0, 0, 0.5]], "relaxed_in": "r²SCAN", "starting_structure": "a calculated one from the Alexandria database"}, "ground_state": {"method": "r²SCAN", "program": "dft", "energy_above_hull_meV_per_atom": 1, "magnetic_order": "none"}, "notes_on_the_results": {"notes": ["The plasma frequency is 3.84 eV in the ab plane and 4.07 along c, with a root mean square of 3.92. On their own k-mesh, these sums have 0.49 states per eV and atom at the Fermi level.", "The resistivity times λ is 16.3 × 10⁻¹⁶ Ω m² in the ab plane and 16.7 along c, with a harmonic mean of 16.4."]}, "run_times": {"this_property": ["r²SCAN single point with band energies, 3 runs (6 atoms, 490 k-points): from 12 s (bands at 84 k-points) to 19 s (bands at 320 k-points) on 4 vCPUs (AMD EPYC), summing to 43 s.", "BoltzTraP2, band interpolation and Boltzmann transport, 2 runs (6 atoms, 3 bands): 5 s (84 irreducible k-points) and 5 s (189 irreducible k-points) on 4 vCPUs (AMD EPYC).", "Together these used 3.5 vCPU-minutes."]}}